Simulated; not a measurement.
{"series": "SiH2Cl2* → SiH2Cl* + Cl* on Mo₃Si(110)", "what_changes": "the layer that covers the face", "about": "These values are gathered from the members' own records, and the series may have further members that aren't given here. A pair of members is compared in the methods that have both. The methods disagree on it if two put it in opposite orders, each by more than any stated margin, and it's otherwise too close to tell if one is within that margin. Signs are counted likewise. A percentage is null where the mean size is within the margin. Agreement between methods doesn't show that they're right.", "quantities": [{"quantity": "the top above the free molecule, in eV", "methods_and_checks": ["Plane-wave PAW DFT. rev-vdW-DF2 made the structures and vibrations, from starts that learned potentials proposed, and r²SCAN+rVV10, optB88-vdW and RPBE are single points on those structures. optB88-vdW is close kin to rev-vdW-DF2, so their agreement shows little. RPBE has no dispersion, so it binds large fragments too weakly, to the slab and to each other. A star marks what is adsorbed. Energies are electronic, with no zero-point energy unless they say so. PET-MAD ran with D3 dispersion. A covered cell keeps its whole layer, and no barrier to getting through that is counted. Against 15 barriers of small molecules on Ru, Rh, Ir and NiAl, derived from measurements (three are those of functionals that match molecular beams, one of them RPBE), the mean absolute error was 0.41 eV (46% of the mean size) in rev-vdW-DF2, 0.50 (55%) in r²SCAN+rVV10, 0.35 (39%) in optB88-vdW and 0.16 (18%) in RPBE. On average rev-vdW-DF2 put the 7 from the gas 0.56 eV (77%) too low, the 5 splittings on the surface 0.29 eV (31%) too low and the 3 recombinations 0.28 eV (22%) too high. In rev-vdW-DF2, 29 differences between them of over 0.2 eV (0.87 on average) were 58% off, and 86% had the right sign. So rev-vdW-DF2 missed our pass mark (0.2 eV and 25%, with differences under 50% off and 85% right in sign). RPBE met it. Trends between faces are barely tested. No measured case had a halogen, a precursor or a large ligand, or was on Mo or a silicide. That check is of clean faces. Among spectators only two values were checked, water's binding among O on Ru and CO's barrier to burning among O on Rh (with 0.44 of a layer, against the measured 0.5), and the mean absolute error was 0.18 eV (20% of the mean size) in rev-vdW-DF2, 0.33 (37%) in r²SCAN+rVV10, 0.18 (21%) in optB88-vdW and 0.27 (30%) in RPBE. These are too few for a pass."], "members": [{"member": "none", "rev-vdW-DF2": -1.25, "r²SCAN+rVV10": -1.35, "optB88-vdW": -1.11, "RPBE": -0.42}, {"member": "CO*, 4 in the cell, or 3.0 a nm²", "note": "Its own record lists doubts.", "rev-vdW-DF2": -1.14, "r²SCAN+rVV10": -1.24, "optB88-vdW": -1.0, "RPBE": -0.27}, {"member": "N(CH3)2*, 5 in the cell, or 3.7 a nm²", "note": "Its own record lists doubts. ", "rev-vdW-DF2": -0.85, "r²SCAN+rVV10": -1.04, "optB88-vdW": -0.8, "RPBE": 0.53}, {"member": "PF3*, 5 in the cell, or 3.7 a nm²", "note": "Its own record lists doubts. ", "rev-vdW-DF2": -0.36, "r²SCAN+rVV10": -0.4, "optB88-vdW": -0.37, "RPBE": 1.36}, {"member": "I*, 8 in the cell, or 5.9 a nm²", "note": "Its own record lists doubts. ", "rev-vdW-DF2": 1.59, "r²SCAN+rVV10": 1.71, "optB88-vdW": 1.59, "RPBE": 3.1}, {"member": "Br*, 10 in the cell, or 7.4 a nm²", "note": "Its own record lists doubts.", "rev-vdW-DF2": 1.92, "optB88-vdW": 2.14, "RPBE": 3.56}, {"member": "Cl*, 12 in the cell, or 8.9 a nm²", "note": "Its own record lists doubts. ", "rev-vdW-DF2": 2.68, "r²SCAN+rVV10": 2.84, "optB88-vdW": 2.78, "RPBE": 4.42}, {"member": "Si*, 12 in the cell, or 8.9 a nm²", "note": "Its own record lists doubts.", "rev-vdW-DF2": 0.18, "r²SCAN+rVV10": 0.24, "optB88-vdW": 0.14, "RPBE": 0.95}, {"member": "F*, 20 in the cell, or 14.8 a nm²", "note": "Its own record lists doubts. ", "r²SCAN+rVV10": 1.89, "RPBE": 3.58}, {"member": "Mo*, 24 in the cell, or 17.7 a nm²", "note": "Its own record lists doubts.", "rev-vdW-DF2": -1.19, "r²SCAN+rVV10": -1.34, "optB88-vdW": -1.2, "RPBE": -0.19}]}]}